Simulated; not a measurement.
{"formula": "Ce5C6Br3", "space_group": "C2/m", "property": "a calculation that gave no result", "of": {"calculation": "the analysis of the shells"}, "method": {"name": "the analysis of the shells, for the crystal as relaxed in r²SCAN", "program": "dft"}, "notes": ["The remaining notes are on the crystal's structure and ground state.", "r²SCAN leaves the 4f electron of trivalent Ce at the Fermi level, which can make an insulator a metal. A partly filled 4f shell has several states in r²SCAN, and a calculation can end in one that is up to 0.1 eV per atom above the lowest.", "r²SCAN can give a metal moments that are too large, or that the real one lacks, and can choose the wrong order."], "caution": "The crystal's structure or ground state is in some doubt; see the notes after the results.", "structure": {"cell": {"a": 22.606, "b": 3.906, "c": 16.472, "beta": 124.15}, "sites": [["Ce", "4i", 0.0001, 0, 0.3966], ["Ce", "4i", 0.0022, 0, 0.8985], ["Ce", "4i", 0.33, 0, 0.6191], ["Ce", "4i", 0.3344, 0, 0.4004], ["Ce", "4i", 0.3384, 0, 0.8518], ["C", "4i", 0.1281, 0, 0.2308], ["C", "4i", 0.1297, 0, 0.4673], ["C", "4i", 0.1983, 0, 0.2858], ["C", "4i", 0.2002, 0, 0.5169], ["C", "4i", 0.4644, 0, 0.4803], ["C", "4i", 0.4641, 0, 0.9649], ["Br", "4i", 0.1691, 0, 0.0137], ["Br", "4i", 0.1695, 0, 0.7489], ["Br", "4i", 0.4847, 0, 0.2383]], "relaxed_in": "r²SCAN", "starting_structure": "a calculated one from the Materials Project"}, "ground_state": {"method": "r²SCAN", "program": "dft", "energy_above_hull_meV_per_atom": 25, "magnetic_order": "antiferromagnetic", "kind_of_order_is_decided_in_this_method": false}, "notes_on_the_results": {"notes": ["The DFT code has no result, since this run didn't finish.", "The remaining notes are on the crystal's structure and ground state.", "One structure of this formula that might lie lower, Ce₅C₆Br₃ (from the Materials Project, a second form in space group C2/m, with 28 atoms in its primitive cell), went uncalculated, so the energy above the hull may be too low.", "The magnetic order is undecided, since the lowest states are too close to rank with confidence.", "In its magnetic order, a distortion shifts atoms by up to 0.03 Å, which is averaged out in the structure that is given."]}, "run_times": {"this_calculation": ["r²SCAN single point with density of states, with its SCF unconverged (56 atoms, 60 k-points, 270-point k-mesh for the density of states, spin-polarised): 30 min on 16 vCPUs (AMD EPYC).", "r²SCAN single point with density of states, with its SCF unconverged, 2 runs (56 atoms, 140 k-points, 270-point k-mesh for the density of states, spin-polarised): 48 to 62 min each on 32 vCPUs (AMD EPYC).", "r²SCAN single point with density of states (56 atoms, 60 k-points, 270-point k-mesh for the density of states, spin-polarised): 2.2 h on 32 vCPUs (Intel Xeon).", "r²SCAN single point with density of states, out of memory (56 atoms, 140 k-points, 270-point k-mesh for the density of states, spin-polarised): 5 s on 32 vCPUs (AMD EPYC).", "Together these used 137 vCPU-hours."]}}